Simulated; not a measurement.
{"formula": "DyNiSb", "space_group": "F-43m", "property": "an insulator's quasiparticle gap, as photoemission measures it", "method": {"name": "G₀W₀, starting from the crystal as relaxed in r²SCAN", "program": "dft", "settings": {"start": "r²SCAN"}, "as_run": ["G₀W₀ from r²SCAN, by the DFT code, on the structure that r²SCAN relaxed in the DFT code, with the screening's full dependence on frequency and without spin–orbit coupling or phonons."], "by_quantity": ["band gap, least direct gap: G₀W₀ from r²SCAN"], "in_general": "One step of many-body perturbation theory corrects a starting functional's band edges for screened exchange and correlation. Excitons, phonons and spin–orbit coupling, which usually lower absorption edges, are left out. Started from r²SCAN it averaged 0.1 eV above 24 simple solids' measured gaps, and started from HSE06 0.3, scattering by 0.2. Those tests extrapolated the basis, where this calculation takes the DFT code's correction for it, and their errors needn't hold where compact d or f levels form a band edge. The DFT code calculates the quasiparticle levels. Our own scripts extrapolate them in k-points, apply the DFT code's correction for the incomplete basis, interpolate the corrections onto the crystal's denser bands, and for heavy atoms may estimate spin–orbit coupling from its effect in r²SCAN.", "caveats": ["Our PAW files hold the 4f electrons of Dy in the core, as those of a trivalent ion, so its 4f moments and levels are left out unless a method treats that shell by name."]}, "notes": ["G₀W₀ from r²SCAN, by the DFT code, on the structure that r²SCAN relaxed in the DFT code, with the screening's full dependence on frequency and without spin–orbit coupling or phonons."], "caution": "Some of these results are doubtful; see the notes after them.", "structure": {"cell": {"a": 6.309}, "sites": [["Dy", "4a", 0, 0, 0], ["Ni", "4c", 0.25, 0.25, 0.25], ["Sb", "4b", 0.5, 0.5, 0.5]], "relaxed_in": "r²SCAN", "starting_structure": "a measured one from the Crystallography Open Database"}, "values": {"band_gap_by_G₀W₀_from_r²SCAN_in_eV": 0.57, "least_direct_gap_by_G₀W₀_from_r²SCAN_in_eV": 1.46, "excess_of_the_least_direct_gap_over_the_band_gap_by_G₀W₀_from_r²SCAN_in_eV": 0.88}, "notes_on_the_results": {"notes": ["Band gap by G₀W₀: 0.57 eV, indirect, from Γ to X. The least direct gap is 1.46 eV, at a point near k = (0.14, 0.05, 0.01). Here k is in the reciprocal axes of the conventional cell.", "In r²SCAN, G₀W₀'s two edge states lie 0.42 eV apart. The quasiparticles' weights Z are 0.77 at the top and 0.72 at the bottom.", "Convergence: 343 k-points, with the screening and the empty bands cut off at 100 eV, give an unconverged 0.97 eV between the final edge states. Extrapolating the mesh, from 128 and 343 points, changes that by 0.00 eV. The DFT code's own correction for the incomplete basis, taken from two further runs on that finer mesh, one without it and one with it and with the program's own choice of bands and screening cutoff, changes those states' separation by −0.39 eV. An edge lies between the mesh's points, where the correction is interpolated. The numerical error is about ±0.25 eV, mostly from the basis. That error's share from the basis isn't measured for this crystal, but is taken as 40% of the correction, and at least 0.25 eV.", "The compact d levels of Ni converge very slowly with the basis in GW, so where they form a band edge, the gap rests on the DFT code's correction for that basis, and may be off by a few tenths of an eV. If the gap lies between d levels of Ni, it is among the least sure in GW, and two starts can differ by over 0.5 eV. The 4f electrons of Dy are held in the core, so this is the gap between the other bands, and any 4f level inside it is missed. Spin–orbit coupling on Sb can narrow the gap by tenths of an eV or more where its p or d states form a band edge, above all a degenerate one."], "on_the_method": {"caveats": ["The compact d levels of Ni converge very slowly with the basis in GW, so where they form a band edge, the gap rests on the DFT code's correction for that basis, and may be off by a few tenths of an eV.", "An edge lies between the mesh's points, where the correction is interpolated. The numerical error is about ±0.25 eV, mostly from the basis. That error's share from the basis isn't measured for this crystal, but is taken as 40% of the correction, and at least 0.25 eV."], "uncertainty_of_the_calculation": {"band gap": "0.25 eV"}}}, "run_times": {"this_calculation": ["G₀W₀@r²SCAN quasiparticle energies with their ground state, 2 runs (3 atoms, 165 bands, 100 eV screening cutoff): 12 s (128 k-points) and 42 s (7×7×7 k-mesh) on 4 vCPUs (Intel Xeon).", "G₀W₀@r²SCAN quasiparticle energies without the basis correction, with their ground state (3 atoms, 7×7×7 k-mesh, 165 bands, 100 eV screening cutoff): 50 s on 4 vCPUs (Intel Xeon).", "G₀W₀@r²SCAN quasiparticle energies with the basis correction, with their ground state (3 atoms, 7×7×7 k-mesh, 120 bands, 100 eV screening cutoff): 46 s on 4 vCPUs (Intel Xeon).", "r²SCAN single point with band energies (3 atoms, 7×7×7 k-mesh, bands at 24 k-points): 6 s on 4 vCPUs (Intel Xeon).", "Together these used 10 vCPU-minutes."]}}